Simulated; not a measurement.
{"formula": "Hg3CdS4", "space_group": "I-42m", "property": "point defect", "of": {"defect": "S vacancy"}, "method": {"name": "r²SCAN+rVV10 supercell at one k-point, searched from several starting structures in PBEsol, corrected for its size, and set against HSE06's band edges", "program": "VASP 6.6.1, with our DFT code for the band edges and the permittivity, and pydefect 0.10.1 for the correction", "known_error": "Seven anion vacancies' levels were 0.6 eV from measured ones on average; formation energies were 0.5 eV off for Schottky and Frenkel pairs, nearly all in halides, and a like calculation of neutral oxygen vacancies was 0.8 eV off."}, "notes": ["Charges from +2 to 0 were calculated, in a supercell of 48 atoms whose images lie 11.0 Å apart. There, at one mean-value k-point, away from Γ, VASP relaxed eight defect structures with PBEsol, and then, with r²SCAN+rVV10, the best at each charge that the defect held. A relaxation stops, often at its first step in the second functional, once it is predicted to gain under 4 meV more in the first or 8 meV in the second, and that gain is counted. One that runs out of steps may have up to 50 meV left. The size correction (after Kumagai and Oba) uses a static permittivity of 18.3 to 18.4 by axis, from our DFT code's perturbation theory with r²SCAN. That functional gives this crystal a direct gap of only 0.24 eV, so the permittivity is a rough one, from a coarse k-mesh that avoids the points of high symmetry.", "Only the nearest neighbours are listed, so longer bonds may be left out.", "The remaining notes are on the crystal's structure and ground state.", "The ground state's two gaps alone don't show whether spin–orbit coupling has inverted the bands."], "caution": "Some of these results are doubtful; see the notes after them.", "structure": {"cell": {"a": 5.883, "c": 11.767}, "sites": [["Hg", "2a", 0, 0, 0], ["Hg", "4d", 0, 0.5, 0.25], ["Cd", "2b", 0, 0, 0.5], ["S", "8i", 0.2484, 0.2484, 0.3758]], "relaxed_in": "r²SCAN+rVV10", "starting_structure": "a calculated one from the Alexandria database"}, "values": {"host_band_gap_eV": 0.82, "stable_charges": [2, 0], "further_charges_may_be_stable": true, "transition_levels": [{"charges": "+2/0", "above_valence_band_eV": 0.71, "below_conduction_band_eV": 0.1}], "formation_energy_with_fermi_level_at_valence_band_top_eV": {"+2": -0.31, "0": 1.12}, "formation_energy_with_fermi_level_in_mid_gap_eV": 0.51, "growth_for_these_energies": {"favours_the_defect": "most", "chemical_potentials_from_elements_at_0_K_eV": {"S": -0.48}, "in_equilibrium_with": ["the phases into which the crystal would decompose, in its place", "elemental Hg", "solid CdS from the Materials Project"]}, "opposite_growth": {"chemical_potentials_from_elements_at_0_K_eV": {"S": 0.0}, "in_equilibrium_with": ["the phases into which the crystal would decompose, in its place", "elemental S"], "adds_to_formation_energy_eV": 0.48}}, "ground_state": {"method": "r²SCAN+rVV10", "program": "our DFT code", "energy_above_hull_meV_per_atom": 35, "magnetic_order": "none"}, "notes_on_the_results": {"notes": ["Aligned by the mean electrostatic potential, HSE06's valence-band top lies 0.33 eV below r²SCAN+rVV10's, and its conduction-band bottom 0.30 eV above r²SCAN+rVV10's, whose gap is 0.19 eV with the supercell's settings. These values leave out spin–orbit coupling, which narrows the ground state's gap by 0.05 eV. Unless it is said below, a deep level stays put while those edges move, so its depth changes by that edge's shift.", "The level (+2/0) takes more than one electron at once, but there the charge +1 lies 0.09 eV higher by a hydrogen-like estimate, so near that a negative U isn't shown.", "At a charge of +2, its nearest Cd (at first 2.53 Å away) moves about 0.6 Å outwards, and its 3 nearest Hg (at first 2.55 Å away) move about 0.65 Å outwards. At a charge of 0, one Hg atom nearby moves 1.3 Å towards the site, and then has 1 Cd at 2.76 Å and 3 S at 2.95 to 2.98 Å.", "These energies put the crystal 35 meV per atom above its competing phases of other formulas, so it is taken as level with them, which narrows the chemical potentials' range or fixes them.", "No run was made at a negative charge, since the search stops where PBEsol shows no level of the defect's own for more electrons, so such a state isn't ruled out.", "With the Fermi level less than 0.16 eV above the valence-band top its energy is below zero, so it would form until it had pushed the Fermi level back.", "The remaining notes are on the crystal's structure and ground state.", "In r²SCAN+rVV10, a gap as narrow as this crystal's is often half the real one, or less."]}, "run_times": {"this_property": ["Our DFT code, r²SCAN single point, 2 runs (8 atoms): 7 s (200 k-points) and 10 s (75 k-points) on 4 vCPUs.", "Our DFT code, r²SCAN single point with band energies, 3 runs (8 atoms): from 7 s (147 k-points, bands at 3 k-points) to 22 s (147 k-points, bands at 70 k-points) on 4 vCPUs, summing to 37 s.", "Our DFT code, HSE06 single point (8 atoms, 75 k-points): 35 s on 16 vCPUs (AMD EPYC).", "Our DFT code, HSE06 single point with band energies (8 atoms, 75 k-points, bands at 3 k-points): 58 s on 16 vCPUs (AMD EPYC).", "Our DFT code, r²SCAN DFPT permittivity and Born charges with their ground state (8 atoms, 75 k-points): 9.1 min on 4 vCPUs (AMD EPYC).", "Our DFT code, r²SCAN DFPT Γ-point phonons with their ground state (8 atoms, 75 k-points): 7.1 min on 16 vCPUs (AMD EPYC).", "pydefect, finite-size charge corrections, 8 runs: 2 to 5 s each on 4 vCPUs (AMD EPYC), summing to 21 s.", "Its runs, timed or not, include those on the perfect crystal, and any on an element, but not those behind its hull of competing phases."]}}